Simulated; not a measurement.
{"formula": "Pb4MgTiNb2O12", "space_group": "Pmm2", "property": "relaxed structure and formation energy", "method": {"name": "r²SCAN", "program": "dft", "known_error": "On oxides and halides in our tests, it missed measured formation enthalpies by 0.07 eV per atom and volumes by 1% on average. Its competing phases and elements may have used any of our builds. Put on one zero, their energies agreed within 0.13 meV per atom in nine of ten, but about one magnetic run in fifty ended in another state."}, "notes": ["A learned potential took the relaxation's first steps, and DFT finished it. No distortion of lower symmetry was looked for, except any that an order of spins or orbitals brings, so the crystal may be unstable against one.", "The values with spin–orbit coupling rest on a further run, with no atom moved. All the others leave it out. In our tests on four compounds of Pb, formation energies lay 0.12 eV per atom below measured enthalpies on average without the coupling, and 0.03 below with it.", "The hull is built from a list of measured and predicted phases of these elements, in the same method. Most of those were relaxed by a learned potential and then loosely by DFT, which in a few left the potential's cell as it was.", "In our tests the cohesive energies of 22 transition metals missed by 0.4 eV per atom on average, and a compound carries its elements' errors in proportion.", "Without spin–orbit coupling, which lowers free atoms of Tl, Pb, Bi and Po, the cohesive energy is too high.", "A label such as Pb1 counts that element's sites, in the structure's order.", "The relaxed crystal is itself among the listed phases, one from the Materials Project.", "The gap in r²SCAN is typically 20 to 30% too narrow, by our tests."], "caution": "Some of these results are doubtful; see the notes after them.", "structure": {"cell": {"a": 5.718, "b": 7.947, "c": 5.818}, "sites": [["Pb", "2g", 0, 0.2451, 0], ["Pb", "2h", 0.5, 0.2304, 0.4947], ["Mg", "1a", 0, 0, 0.4502], ["Ti", "1d", 0.5, 0.5, 0.9716], ["Nb", "1b", 0, 0.5, 0.4716], ["Nb", "1c", 0.5, 0, 0.947], ["O", "2e", 0.248, 0, 0.1648], ["O", "2e", 0.2705, 0, 0.6753], ["O", "2f", 0.2497, 0.5, 0.165], ["O", "2f", 0.2534, 0.5, 0.675], ["O", "2g", 0, 0.26, 0.4023], ["O", "2h", 0.5, 0.2539, 0.9184]], "relaxed_in": "r²SCAN", "before_relaxation": {"source": "a calculated one from the Materials Project", "space_group": "Pmm2", "cell": {"a": 5.779, "b": 8.038, "c": 5.877}, "sites": [["Pb", "2g", 0, 0.242, 0], ["Pb", "2h", 0.5, 0.232, 0.491], ["Mg", "1a", 0, 0, 0.45], ["Ti", "1d", 0.5, 0.5, 0.9736], ["Nb", "1b", 0, 0.5, 0.4722], ["Nb", "1c", 0.5, 0, 0.945], ["O", "2e", 0.2483, 0, 0.1685], ["O", "2e", 0.2684, 0, 0.677], ["O", "2f", 0.2518, 0.5, 0.1678], ["O", "2f", 0.2544, 0.5, 0.6758], ["O", "2g", 0, 0.2594, 0.4028], ["O", "2h", 0.5, 0.2545, 0.9215]]}}, "values": {"formation_energy_eV_per_atom": -2.36, "energy_above_hull_meV_per_atom": 19, "cohesive_energy_eV_per_atom": 5.59, "band_gap_eV": 2.87, "density_g_per_cm3": 8.03, "volume_Å3_per_atom": 13.22, "magnetic_order": "none", "formation_energy_with_spin_orbit_eV_per_atom": -2.296, "band_gap_with_spin_orbit_eV": 2.84, "dimensions_of_bonding": 3, "is_polar": true, "nearest_neighbours_Å": {"Ti–O": 1.82, "Nb–O": 1.87, "Mg–O": 2.03, "Pb–O": 2.34}, "neighbours": {"Pb1": "7 O at 2.34 to 2.90 Å [4 more O at 3.12 to 3.13 Å]", "Pb2": "9 O at 2.47 to 3.02 Å [2 more O at 3.21 Å]", "Mg": "6 O (2 at 2.03, 2 at 2.09 and 2 at 2.18 Å) [MgO₆ octahedron, angles 81 to 99°]", "Ti": "6 O (2 at 1.82, 2 at 1.98 and 2 at 2.23 Å) [TiO₆ octahedron, uneven bonds, angles 78 to 104°]", "Nb1": "6 O (2 at 1.87, 2 at 1.95 and 2 at 2.28 Å) [NbO₆ octahedron, uneven bonds, angles 77 to 102°]", "Nb2": "6 O (2 at 1.92, 2 at 2.02 and 2 at 2.05 Å) [NbO₆ octahedron, angles 79 to 97°]", "O1": "1 Nb at 1.92 Å, 1 Mg at 2.18 Å and 4 Pb (2 at 2.59 and 2 at 3.02 Å)", "O2": "1 Mg at 2.03 Å, 1 Nb at 2.05 Å and 2 Pb at 2.49 Å", "O3": "1 Ti at 1.82 Å, 1 Nb at 2.28 Å (Ti–O–Nb 167°) and 2 Pb at 2.66 Å", "O4": "1 Nb at 1.87 Å, 1 Ti at 2.23 Å (Nb–O–Ti 168°) and 2 Pb at 2.77 Å", "O5": "1 Nb at 1.95 Å, 1 Mg at 2.09 Å and 3 Pb (1 at 2.34 and 2 at 2.92 Å)", "O6": "1 Ti at 1.98 Å, 1 Nb at 2.02 Å (Ti–O–Nb 166°) and 3 Pb (1 at 2.47 and 2 at 2.90 Å)"}, "shortest_distances_of_other_pairs_Å": {"Pb–Nb": 3.21, "Pb–Mg": 3.26, "Pb–Ti": 3.51, "Pb–Pb": 3.66, "Mg–Nb": 3.98, "Ti–Nb": 3.98}, "lowest_mixture_of_other_formulas": [{"formula": "Pb14Nb10O39", "space_group": "Amm2", "share_of_atoms": 0.63, "formation_energy_eV_per_atom": -2.252, "structure_is_from": "the Materials Project"}, {"formula": "MgTiO3", "space_group": "R-3", "share_of_atoms": 0.25, "formation_energy_eV_per_atom": -3.241, "structure_is_from": "the Materials Project"}, {"formula": "PbO", "space_group": "P4/nmm", "share_of_atoms": 0.12, "formation_energy_eV_per_atom": -1.248, "structure_is_from": "the Materials Project"}], "energy_above_that_mixture_meV_per_atom": 19}, "notes_on_the_results": {"notes": ["Through its 7 O, Pb1 shares faces with 1 Mg and 1 Nb, edges with 4 Pb, 2 Ti and 2 Nb, and corners with 6 Pb. Through its 9 O, Pb2 shares faces with 1 Pb, 2 Mg, 1 Ti and 1 Nb, edges with 3 Pb and 3 Nb, and corners with 6 Pb. Through its 6 O, Mg shares faces with 6 Pb, and corners with 6 Nb. Through its 6 O, Ti shares faces with 2 Pb, edges with 4 Pb, and corners with 6 Nb. Through its 6 O, Nb1 shares faces with 2 Pb, edges with 4 Pb, and corners with 2 Mg and 4 Ti. Through its 6 O, Nb2 shares faces with 2 Pb, edges with 6 Pb, and corners with 4 Mg and 2 Ti.", "The formation energy is relative to fcc Pb, hcp Mg, ω-Ti (lower in r²SCAN than its usual form), bcc Nb and O₂ molecules.", "Another structure of this formula, one from the Materials Project in space group Cc, lies 6 meV per atom below the crystal. That structure has a formation energy of −2.366 eV per atom and 13.3 Å³ per atom, and is listed with 40 atoms in its primitive cell. On its own mesh of k-points, that structure's gap is 2.9 eV in r²SCAN.", "No moments survive from a start with parallel spins.", "Whether the band gap is direct is left open, since the calculated cell is nearly 2 copies of a smaller one, whose bands it folds together."]}, "run_times": {"relaxation_and_ground_state": ["r²SCAN single point (20 atoms, 36 k-points, spin-polarised): 3 s on one H100 GPU.", "r²SCAN single point, 2 runs (20 atoms): 7 s (24 k-points) and 31 s (150 k-points) on 4 vCPUs.", "r²SCAN relaxation (20 atoms, 36 k-points, 7 steps): 28 s on 4 vCPUs (Intel Xeon 6975P-C).", "r²SCAN single point with band energies, 2 runs (20 atoms, 36 k-points): 11 s (bands at 4 k-points) and 2.0 min (bands at 72 k-points) on 4 vCPUs.", "r²SCAN+SOC single point with band energies (20 atoms, 24 k-points, bands at 11 k-points): 73 s on 4 vCPUs (Intel Xeon 6975P-C).", "Together these used 18 vCPU-minutes and 3 s of an H100."]}}